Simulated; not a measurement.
{"formula": "Zn2SnGeP4", "space_group": "I-4", "property": "Raman spectrum", "method": {"name": "harmonic modes at Γ, from force constants, Born charges and Raman tensors by perturbation theory in r²SCAN, with Placzek's formula for a powder's areas at 532 nm and 300 K, off resonance", "program": "The DFT code, with our own scripts for the modes, their symmetries and their areas", "known_error": "In our tests on 40 insulators, half of 110 measured Raman lines were met within 1.4%, and nine in ten within 7%; the line of largest area was the one that is measured strongest in 8 of 10 crystals (whose spectra we took from memory), and no efficiency was set against a measured one."}, "notes": ["Strongest means of largest area. Widths aren't calculated, and a narrow line may stand taller.", "Stability away from Γ wasn't calculated.", "The values leave out spin–orbit coupling.", "The remaining notes are on the crystal's structure and ground state.", "The gap in r²SCAN is typically 20 to 30% too narrow, by our tests."], "caution": "Some of these results are doubtful; see the notes after them.", "structure": {"cell": {"a": 5.548, "c": 11.036}, "sites": [["Zn", "2a", 0, 0, 0], ["Zn", "2c", 0, 0.5, 0.25], ["Sn", "2b", 0, 0, 0.5], ["Ge", "2d", 0, 0.5, 0.75], ["P", "8g", 0.2349, 0.2417, 0.8694]], "relaxed_in": "r²SCAN", "starting_structure": "a calculated one from the Open Quantum Materials Database"}, "values": {"lines_allowed_by_symmetry": 15, "strongest_line_cm-1": 316, "strongest_line_percent_of_area": 48, "strongest_line_efficiency_1e-9_per_cm_per_sr": 5000, "total_efficiency_1e-9_per_cm_per_sr": 10000, "lines": [{"frequency_cm-1": 93, "symmetry": "E", "area_percent_of_strongest": 7, "kinetic_energy_and_motion": "Zn 49%, Sn 23%, P 18%"}, {"frequency_cm-1": 108, "symmetry": "B", "area_percent_of_strongest": 5, "kinetic_energy_and_motion": "Zn 46%, Sn 42%"}, {"frequency_cm-1": 120, "symmetry": "B", "area_percent_of_strongest": 2, "kinetic_energy_and_motion": "Zn 60%, Ge 29%"}, {"frequency_cm-1": 129, "symmetry": "E", "area_percent_of_strongest": 18, "kinetic_energy_and_motion": "Zn 41%, Sn 25%, Ge 19%"}, {"frequency_cm-1": 189, "symmetry": "E", "area_percent_of_strongest": 5, "kinetic_energy_and_motion": "Zn 58%, Ge 28%"}, {"frequency_cm-1": 223, "symmetry": "B", "area_percent_of_strongest": "<1", "kinetic_energy_and_motion": "Zn 40%, Ge 35%, Sn 22%"}, {"frequency_cm-1": 309, "symmetry": "A", "area_percent_of_strongest": 16, "kinetic_energy_and_motion": "P 100%; stretches Zn–P"}, {"frequency_cm-1": 316, "symmetry": "A", "area_percent_of_strongest": 100, "kinetic_energy_and_motion": "P 100%"}, {"frequency_cm-1": 317, "symmetry": "E", "area_percent_of_strongest": 4, "kinetic_energy_and_motion": "P 80%, Zn 18%; stretches Zn–P"}, {"frequency_cm-1": 324, "symmetry": "B", "area_percent_of_strongest": 3, "kinetic_energy_and_motion": "P 76%, Zn 17%; stretches Zn–P"}, {"frequency_cm-1": 339, "symmetry": "E", "area_percent_of_strongest": 7, "kinetic_energy_and_motion": "P 79%"}, {"frequency_cm-1": 350, "symmetry": "A", "area_percent_of_strongest": "<1", "kinetic_energy_and_motion": "P 100%"}, {"frequency_cm-1": 359, "symmetry": "E", "area_percent_of_strongest": 16, "kinetic_energy_and_motion": "P 76%, Ge 21%; stretches Ge–P"}, {"frequency_cm-1": 370, "symmetry": "B", "area_percent_of_strongest": 12, "kinetic_energy_and_motion": "P 83%; stretches Ge–P"}, {"frequency_cm-1": 375, "symmetry": "B", "area_percent_of_strongest": 13, "kinetic_energy_and_motion": "P 88%"}], "optical_modes_by_where_symmetry_allows_them": {"Raman": "3A", "Raman and infrared": "6B + 6E"}, "mean_electronic_permittivity": 10.56}, "ground_state": {"method": "r²SCAN", "program": "dft", "energy_above_hull_meV_per_atom": 7, "magnetic_order": "none"}, "notes_on_the_results": {"notes": ["With a least direct gap of only 1.55 eV in r²SCAN, the Raman strengths are rough, and in our test a gap of 1.2 eV gave ZnO the wrong strongest line. They grow fast as a gap narrows, so any error in the gap shows in them, and a laser of 2.33 eV that is near the real gap, or above it, gives other strengths, by resonance.", "Polar modes are given at their transverse frequencies, with only the Raman area that is scattered within about 15 cm⁻¹ of those. Their longitudinal and oblique waves scatter at other frequencies, up to 381 cm⁻¹, and are left out of the lines, the total and the shares."]}, "run_times": {"this_property": ["r²SCAN DFPT Γ-point phonons, permittivity and Born charges with their ground state (8 atoms, 5×5×5 k-mesh, 9×9×9 k-mesh for the density and further k-points of its own for the field's response): 77 s on 16 vCPUs (AMD EPYC).", "r²SCAN DFPT Raman tensors and χ⁽²⁾ with their ground state (8 atoms, 4×4×4 k-mesh, 8×8×8 k-mesh for the density and further k-points of its own for the field's response): 6.1 min on 16 vCPUs (AMD EPYC).", "Together these used 2.0 vCPU-hours."]}}